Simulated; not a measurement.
{"formula": "CaLa2Te4", "space_group": "I-42d", "property": "lattice thermal conductivity", "of": {"temperature_K": 600}, "method": {"name": "the phonons' Boltzmann equation with three-phonon, four-phonon and isotope scattering, and wave-like tunnelling between branches, on forces from r²SCAN+rVV10", "program": "The DFT code, phono3py 4.13 and FourPhonon 1.3, with our own scripts for the force constants", "known_error": "In our test of r²SCAN near 300 K on 7 crystals with such strongly damped phonons, it was typically a factor of 1.4 from the measured value, and mostly too low."}, "notes": ["The crystal is taken as perfectly ordered, and any mixing of its elements on one kind of site, as in a solid solution, would usually lower the conductivity, and greatly if their masses differ widely.", "The conductivity is a mean over directions, for the perfect lattice as it is at 0 K, whether or not that survives to this temperature.", "The force constants were fitted to the forces in 100 randomly displaced supercells, with Born charges found by perturbation theory with r²SCAN.", "The strongest bonds set the cubic forces' share, which says little of a loosely held atom.", "The carriers' medians are weighted by the heat that each mode carries, and that of the free path needn't be the product of the other two. These medians follow whichever modes still carry the heat, so more scattering can raise them.", "Branches are counted from the lowest at each wavevector.", "The phonons' mesh has 490 wavevectors, and a listed mode's share of the heat is that of all its equivalent wavevectors together. The modes nearest Γ also stand for the longer waves that the mesh misses, so their shares, and those of the lowest frequencies, depend on the mesh. The four-phonon rates are sampled at random, so the lifetime and share of a mode that is scattered mostly that way can be far off.", "Tunnelling between branches is in the conductivity, and is left out of the shares of the heat and of the medians.", "Wavevectors q are in the reciprocal axes of the conventional cell.", "The values leave out spin–orbit coupling.", "The remaining notes are on the crystal's structure and ground state.", "The gap in r²SCAN+rVV10 is typically 20 to 30% too narrow, by our tests.", "With spin–orbit coupling a gap in r²SCAN+rVV10 is usually too narrow, so it needn't be nearer the real one than the gap without."], "caution": "Some of these results are doubtful; see the notes after them.", "values": {"conductivity_W_per_m_K": 0.58, "conductivity_by_axis_W_per_m_K": {"a": 0.57, "b": 0.57, "c": 0.59}, "isotopically_pure_conductivity_W_per_m_K": 0.58, "conductivity_in_100_nm_grains_W_per_m_K": 0.54, "conductivity_by_axis_within_one_100_nm_grain_W_per_m_K": {"a": 0.53, "b": 0.53, "c": 0.56}, "frequency_below_which_heat_is_carried_in_100_nm_grains_cm-1": {"50%": 40, "90%": 110}, "percent_of_heat_by_the_lowest_three_branches_in_100_nm_grains": 65, "lattice_thermal_diffusivity_mm2_per_s": 0.45, "isochoric_heat_capacity_MJ_per_m3_K": 1.29, "heat_carriers": {"median_free_path_nm": 4.7, "median_speed_km_per_s": 1.8, "median_lifetime_ps": 2.4, "percent_of_heat_capacity_that_carries_half_the_heat": 1.3}, "frequency_below_which_heat_is_carried_cm-1": {"50%": 38, "90%": 108}, "percent_of_heat_by_frequency_cm-1": {"0 to 20": 21, "20 to 40": 32, "40 to 60": 18, "60 to 80": 9, "80 to 100": 5, "100 to 120": 9, "over 120": 5}, "percent_of_heat_by_branch": {"1": 24, "2": 22, "3": 23, "4": 2, "5": 2, "6": 1, "7 to 42": 27}, "modes_that_carry_the_most_heat": [{"branch": 3, "at": "q = (1/7, 0, 0)", "equivalent_wavevectors": 4, "frequency_cm-1": 20, "speed_km_per_s": 3.9, "lifetime_ps": 8.4, "percent_of_heat": 4.2}, {"branch": 2, "at": "q = (1/7, 0, 0)", "equivalent_wavevectors": 4, "frequency_cm-1": 9, "speed_km_per_s": 1.8, "lifetime_ps": 27, "percent_of_heat": 2.9}, {"branch": 1, "at": "q = (1/7, 0, 0)", "equivalent_wavevectors": 4, "frequency_cm-1": 9, "speed_km_per_s": 1.8, "lifetime_ps": 26, "percent_of_heat": 2.9}, {"branch": 3, "at": "q = (1/7, 0, 1/5)", "equivalent_wavevectors": 8, "frequency_cm-1": 30, "speed_km_per_s": 3.4, "lifetime_ps": 3.3, "percent_of_heat": 2.9}, {"branch": 3, "at": "q = (2/7, 1/7, 1/5)", "equivalent_wavevectors": 16, "frequency_cm-1": 45, "speed_km_per_s": 3.1, "lifetime_ps": 2.4, "percent_of_heat": 2.4}, {"branch": 3, "at": "q = (1/7, 1/7, 0)", "equivalent_wavevectors": 4, "frequency_cm-1": 26, "speed_km_per_s": 3.5, "lifetime_ps": 6.4, "percent_of_heat": 2.4}, {"branch": 3, "at": "q = (1/7, 1/7, 1/5)", "equivalent_wavevectors": 8, "frequency_cm-1": 34, "speed_km_per_s": 3.3, "lifetime_ps": 3.3, "percent_of_heat": 2.3}, {"branch": 1, "at": "q = (1/7, 0, 1/5)", "equivalent_wavevectors": 8, "frequency_cm-1": 15, "speed_km_per_s": 1.8, "lifetime_ps": 9.5, "percent_of_heat": 2.2}], "heat_capacity_weighted_anharmonic_linewidth_percent_of_frequency": 6.0, "that_linewidth_without_four_phonon_scattering_percent": 3.5, "cubic_forces_at_classical_thermal_displacements_percent_of_harmonic": 26, "four_phonon_percent_of_heat_carrying_phonons_scattering": 20, "tunnelling_percent_of_conductivity": 38}, "structure": {"cell": {"a": 9.598, "c": 9.735}, "sites": [["Ca", "4a", 0, 0, 0], ["La", "8d", 0.3739, 0.25, 0.125], ["Te", "16e", 0.0738, 0.1798, 0.3021]], "relaxed_in": "r²SCAN+rVV10", "starting_structure": "a calculated one from the Materials Project"}, "ground_state": {"method": "r²SCAN+rVV10", "program": "dft", "energy_above_hull_meV_per_atom": 19, "magnetic_order": "none"}, "notes_on_the_results": {"notes": ["The conductivity would be 20% higher without four-phonon scattering, and unchanged in the relaxation-time approximation.", "Our own correction for the longest sound waves, which phono3py's mesh samples poorly, gives 7% of the conductivity.", "The grains' walls are taken to scatter every phonon. The conductivity in grains includes 0.22 W/(m K) of tunnelling, which was calculated again with the walls' scattering added to the modes' widths. The values by axis within one grain include tunnelling.", "Tunnelling isn't calculated again for the mean values without four-phonon scattering and with one isotope of each element, but is held at 0.22 W/(m K).", "By the fitted force constants, the lowest optical mode at Γ is 61 cm⁻¹, with 67% of its kinetic energy on Te and 33% on La; and the lowest mode of the waves that double the cell, at q = (1/2, 0, 1/2), is 38 cm⁻¹, moving the atoms mostly perpendicular to c, with 58% of its kinetic energy on Te and 40% on La. Under 40 cm⁻¹ the fit can be off by tens of cm⁻¹, and can hide a weak instability. A mode can be low because its atoms are heavy, so these shares needn't show which atom is held most loosely.", "At 600 K its phonons are strongly damped. Heat then also shifts their frequencies, which is left out, and can change the value by a third or more.", "A separate calculation of its harmonic spectrum, by frozen waves, found no imaginary mode at its own wavevectors."]}, "run_times": {"this_property": ["Drawing of randomly displaced supercells: 2 s on 4 vCPUs (Intel Xeon).", "r²SCAN+rVV10 single point, 85 runs: from 18 s (42 atoms, 4 k-points) to 3.2 min (56 atoms, 2×2×2 k-mesh) on 4 vCPUs, summing to 96 min.", "r²SCAN+rVV10 single point, 19 runs: from 11 s (70 atoms, 2 k-points) to 82 s (70 atoms, 12 k-points) on 16 vCPUs, summing to 9.2 min.", "r²SCAN DFPT permittivity and Born charges with their ground state (14 atoms, 32 k-points, further k-points of its own for the field's response): 73 s on 4 vCPUs (Intel Xeon Platinum 8488C).", "phono3py and FourPhonon, phonon Boltzmann transport with three-phonon scattering and randomly sampled four-phonon processes, after a fit of force constants to given forces (14 atoms, 490 three-phonon q-points): 2.7 min on 16 vCPUs (AMD EPYC).", "Together these used 9.7 vCPU-hours."]}}